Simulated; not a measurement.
{"formula": "La3Cu4Si4", "space_group": "Immm", "property": "Bader charges", "method": {"name": "r²SCAN, with Bader's analysis of the density", "program": "our DFT code", "known_error": "In our tests on over 100 crystals, our DFT code's and VASP's mean charges of an element differed by 0.01 e in the median, and by about 0.3 e at most, in perchlorates, where our DFT code's match a calculation with all the electrons."}, "notes": ["Sites are numbered by element in the order of the structure's list, and are given only where an element's atoms differ by 0.05 e or more.", "A Bader charge is not an oxidation state: in a salt it's usually smaller, and in an alloy it also counts how the atoms share the space.", "Our own script averages the atoms' charges, and gives any maximum of the density on a bond between two like atoms of a non-metal or metalloid to those atoms.", "Electrons between the atoms, as in an electride, count as an atom's unless the density has a maximum there."], "caution": "The crystal's structure or ground state is in some doubt; see the notes after the results.", "structure": {"cell": {"a": 4.189, "b": 4.272, "c": 23.859}, "sites": [["La", "2a", 0, 0, 0], ["La", "4j", 0.5, 0, 0.1527], ["Cu", "4i", 0, 0, 0.2498], ["Cu", "4j", 0.5, 0, 0.4025], ["Si", "4i", 0, 0, 0.4492], ["Si", "4j", 0.5, 0, 0.3025]], "relaxed_in": "r²SCAN", "starting_structure": "a calculated one from the Alexandria database"}, "values": {"mean_charges_e": {"La": 1.52, "Cu": -0.44, "Si": -0.69}, "charges_of_unlike_sites_e": {"Cu1": -0.32, "Cu2": -0.57, "Si1": -0.83, "Si2": -0.56}, "mean_basin_volumes_Å3": {"La": 21.8, "Cu": 16.3, "Si": 20.7}}, "ground_state": {"method": "r²SCAN", "program": "our DFT code", "energy_above_hull_meV_per_atom": 0, "magnetic_order": "none"}, "notes_on_the_results": {"notes": ["The remaining notes are on the crystal's structure and ground state.", "Learned potentials relaxed some other structures of this formula and put them higher, and DFT didn't calculate them, so one may still be lower."]}, "run_times": {"this_property": ["Our DFT code, r²SCAN single point with Bader charges (11 atoms, 480 k-points): 13 s on 16 vCPUs (AMD EPYC)."]}}